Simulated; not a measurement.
{"formula": "Sr2CdGe2OS6", "space_group": "P-42_1m", "property": "the gap in a hybrid that is tuned to an exact condition in this crystal", "method": {"name": "an optimally tuned hybrid, starting from the crystal as relaxed in r²SCAN", "program": "Our DFT code; Quantum ESPRESSO 7.5 and the patched development version 8.0dev_s227 for the tuning; Wannier90 4.0.3", "run_in": "an optimally tuned hybrid with spin–orbit coupling", "in_general": "It is a PBE-based variant of Wing et al.'s hybrid (arXiv:2012.03278). Exact exchange has a share 1/ε∞ at long range. At short range it is tuned until removing an electron from a valence Wannier function costs its level's depth. Elements beyond Ni bring spin–orbit coupling. On 16 simple solids' measured cells, ours missed measured gaps by 0.13 eV on average, 0.4 at worst, allowing for omitted zero-point motion. Quantum ESPRESSO gives the energies, Wannier90 the function, pydefect the images' term and our DFT code the bands. Our own scripts find the share and the function's level and spread, and take spin–orbit coupling and off-mesh edges from a simpler hybrid.", "caveats": ["With r²SCAN's permittivity in place of a hybrid's, this version's gaps lay 0.1 eV under the published method's on average in 16 solids, and 0.3 eV under at most."]}, "notes": ["The crystal as relaxed in r²SCAN was calculated, with no atom moved, in a hybrid based on PBE whose share of exact exchange changes smoothly with the distance between electrons, from one value to another, and is half-way at 1.3 Å. That distance, set by a range parameter of 0.2 per bohr, is held fixed. Quantum ESPRESSO and Wannier90 tuned the share, and our DFT code gave the bands."], "structure": {"cell": {"a": 9.665, "c": 6.24}, "sites": [["Sr", "4e", 0.1558, 0.6558, 0.4875], ["Cd", "2a", 0, 0, 0], ["Ge", "4e", 0.3762, 0.8762, 0.0951], ["O", "2c", 0, 0.5, 0.788], ["S", "4e", 0.3664, 0.8664, 0.7507], ["S", "8f", 0.0623, 0.1848, 0.7345]], "relaxed_in": "r²SCAN", "starting_structure": "a measured one from the Crystallography Open Database"}, "values": {"band_gap_by_the_optimally_tuned_hybrid_in_eV": 4.5, "excess_of_the_least_direct_gap_over_the_band_gap_by_the_optimally_tuned_hybrid_in_eV": 0.05, "tuned_share_of_exact_exchange_at_short_range_in_%": 34.9, "spread_of_the_Wannier_function_that_it's_tuned_on_in_Å²": 2.09}, "notes_on_the_results": {"notes": ["At long range the share is 22.6%, the inverse of the electronic permittivity, which by perturbation theory in r²SCAN is 4.42, the mean of the principal values 4.30, 4.30 and 4.66.", "The share at short range was tuned on a Wannier function of the topmost isolated valence bands (19 per formula unit). Of the functions nearest to S, which make up 99% of the levels near the valence top, it had the highest mean level in a first trial. Its centre is at S, and its spread is 2.09 Å².", "In exact theory, taking an electron out of the highest filled level costs just that level's depth. A solid's bands are too spread out to show whether a hybrid obeys this, so it is asked of the function. In a cell of 48 atoms, with 0.45 eV added for the hole's periodic images, taking the electron out cost 0.12 eV more than the depth at a share of 29%, and 0.02 eV more than the depth at a share of 34%. A straight line through those gives the tuned share, 34.9%. An error of a tenth in the images' term would move that by 2.1 points.", "Band gap in the tuned hybrid, with spin–orbit coupling: 4.50 eV, indirect, from Z to Γ. The least direct gap is 4.55 eV, at Γ. Without the coupling the band gap is 4.51 eV. The change that the coupling makes was found on a coarser k-mesh."]}, "run_times": {"this_calculation": ["Our DFT code, r²SCAN DFPT permittivity and Born charges with their ground state (24 atoms, 24 k-points, further k-points of its own for the field's response): 31 s on 16 vCPUs (AMD EPYC).", "pydefect, image-charge correction: 2 s on 4 vCPUs (AMD EPYC).", "Our DFT code, PBE-based global hybrid single point with band energies, 2 runs (24 atoms): 3.0 min (8 k-points, bands at 4 k-points) and 4.2 min (16 k-points, bands at 2 k-points) on 16 vCPUs (AMD EPYC).", "Our DFT code, range-separated hybrid single point, 2 runs (24 atoms): 1.9 min (8 k-points) and 3.4 min (16 k-points) on 16 vCPUs (AMD EPYC).", "Our DFT code, r²SCAN+SOC single point with band energies (24 atoms, 12 k-points, with a search for the band edges over many further k-points): 24 s on 16 vCPUs (AMD EPYC).", "Our DFT code, PBE-based global hybrid+SOC single point (24 atoms, 8 k-points): 5.8 min on 32 vCPUs (AMD EPYC)."]}}